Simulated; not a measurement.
{"formula": "YCu2", "space_group": "Imma", "property": "relaxed structure and ground state", "method": {"name": "revPBE+D3", "program": "dft", "in_general": "The crystal is relaxed with density functional theory in a plane-wave PAW code, using revPBE+D3, with spin. That is revPBE, a GGA functional, with the D3(BJ) correction for dispersion forces. DFT starts from a learned potential's guess (PET-MAD or PET-OMat) where that lies near the starting structure, and from the starting structure too where the guess goes far. A few collinear magnetic orders are tried wherever a moment survives, and the relaxation keeps the starting symmetry unless such an order lowers it. All this is at 0 K, for perfectly ordered crystals, without zero-point energy, spin–orbit coupling or a Hubbard U."}, "structure": {"cell": {"a": 4.221, "b": 6.613, "c": 7.227}, "sites": [["Y", "4e", 0, 0.25, 0.0476], ["Cu", "8h", 0, 0.0529, 0.6642]], "relaxed_in": "revPBE+D3", "starting_structure": "a measured one from the Crystallography Open Database", "before_relaxation": {"space_group": "Imma", "cell": {"a": 4.308, "b": 6.891, "c": 7.303}, "sites": [["Y", "4e", 0, 0.25, 0.046], ["Cu", "8h", 0, 0.052, 0.662]]}}, "values": {"volume_Å3_per_atom": 16.81, "density_g_per_cm3": 7.11, "formation_energy_eV_per_atom": -0.172, "band_gap_eV": 0.0, "magnetic_order": "none"}, "measured": ["Measured at an unlisted temperature: a = 4.308 Å, b = 6.891 Å and c = 7.303 Å (Kejriwal and Ryba, Acta Crystallographica 16, 853, 1963; COD 2310298). The relaxed volume is 7.0% smaller. In the measured cell, the relaxed fractional coordinates put every atom within 0.02 Å of its measured place."], "notes_on_the_results": {"notes": ["Relaxed YCu₂: space group Imma, 6 atoms in the primitive cell, 16.81 Å³ per atom, 7.11 g/cm³", "Neighbours: Y has 12 Cu at 2.89 to 3.06 Å and 4 Y (2 at 3.38 and 2 at 3.61 Å). Cu has 4 Cu (2 at 2.45, 1 at 2.47 and 1 at 2.61 Å) and 6 Y at 2.89 to 3.06 Å.", "Formation energy: −0.172 eV per atom, from hcp Y (space group P6_3/mmc) and fcc Cu (space group Fm-3m).", "Magnetism: no moments. No lower state came from starting with parallel or opposed spins.", "Band gap (revPBE+D3): none, so it is a metal. The density of states at the Fermi level, averaged over about 0.1 eV, is 0.61 per eV per atom."]}, "run_times": {"this_calculation": ["revPBE+D3 single point, 11 runs: from 5 s (6 atoms, 360 k-points, light settings) to 44 s (12 atoms, 180 k-points, spin-polarised, light settings) on 4 vCPUs, summing to 4.0 min.", "revPBE+D3 relaxation (6 atoms, 360 k-points, 7 steps): 52 s on 4 vCPUs (Intel Xeon).", "revPBE+D3 relaxation (6 atoms, 1,008 k-points, 6 steps): 20 s on 16 vCPUs (AMD EPYC).", "revPBE+D3 single point with band energies (6 atoms, 500 k-points, bands at 356 k-points): 15 s on 4 vCPUs (AMD EPYC).", "s-dftd3, D3 dispersion energies at several volumes (6 atoms): 1 s on 4 vCPUs (Intel Xeon).", "Together these used 26 vCPU-minutes."]}}